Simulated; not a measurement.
{"formula": "Hf6RhSb2", "space_group": "P-62m", "property": "electric field gradients and quadrupole couplings", "method": {"name": "r²SCAN", "program": "dft", "known_error": "In our tests on 74 crystals, 83 quadrupole couplings of various elements lay typically 10% from the measured ones, and within 25% four times in five, though small ones can be far off."}, "notes": ["The gradients are for atoms at rest. Vzz is the tensor's principal value of largest size. A coupling is the size of eQVzz/h, for the isotope's tabulated quadrupole moment Q (Stone, IAEA, INDC(NDS)-0833, 2021). A site's number counts its element's sites in the structure's order.", "Spin–orbit coupling is left out, which can move the gradients at and beside Hf and Sb. In our tests it moved some heavy elements' by next to nothing, and Bi's in Bi₂Se₃ by over half."], "caution": "Some of these results are doubtful; see the notes after them.", "structure": {"cell": {"a": 7.782, "c": 3.599}, "sites": [["Hf", "3f", 0.4018, 0, 0], ["Hf", "3g", 0.7516, 0, 0.5], ["Rh", "1a", 0, 0, 0], ["Sb", "2d", "1/3", "2/3", 0.5]], "relaxed_in": "r²SCAN", "starting_structure": "a calculated one from the Open Quantum Materials Database"}, "values": {"sites": {"Hf1": {"Vzz_1e21_V_per_m2": 16.5, "asymmetry": 0.72, "isotope": "177Hf", "quadrupole_coupling_size_MHz": 1341, "highest_NQR_line_MHz": 272}, "Hf2": {"Vzz_1e21_V_per_m2": -12.2, "asymmetry": 0.49, "isotope": "177Hf", "quadrupole_coupling_size_MHz": 997, "highest_NQR_line_MHz": 208}, "Rh": {"Vzz_1e21_V_per_m2": 18.5, "asymmetry": 0.0}, "Sb": {"Vzz_1e21_V_per_m2": -2.27, "asymmetry": 0.0, "Vzz_axis": "along c", "isotope": "121Sb", "quadrupole_coupling_size_MHz": 29.8, "highest_NQR_line_MHz": 8.94}}}, "ground_state": {"method": "r²SCAN", "program": "dft", "energy_above_hull_meV_per_atom": 0, "magnetic_order": "none"}, "notes_on_the_results": {"notes": ["By Löwdin's projections, Sb's p orbital along the axis of Vzz holds 1.22 electrons, and the two across it 1.23 each on average. These counts move charge from anions to cations, so they compare only between sites with like neighbours, and to about 0.03 electron. In our tests an imbalance of under 0.2 electron followed the gradient poorly.", "At Hf1, Hf2 and Rh, a coarser mesh of k-points may change the gradient by up to a quarter, or by 0.04 × 10²¹ V/m² where it is small."]}, "run_times": {"this_property": ["r²SCAN single point with electric field gradients (9 atoms, 2,783 k-points): 36 s on 16 vCPUs (AMD EPYC).", "r²SCAN single point with electric field gradients (9 atoms, 1,152 k-points): 61 s on 4 vCPUs (AMD EPYC).", "r²SCAN single point (9 atoms, 686 k-points): 56 s on 4 vCPUs (AMD EPYC).", "Together these used 17 vCPU-minutes."]}}